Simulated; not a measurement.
{"formula": "InS", "space_group": "R3m", "property": "effective masses", "method": {"name": "r²SCAN+rVV10 without spin–orbit coupling or phonons, as the bare bands' conductivity masses, averaged over each edge's carriers at 300 K", "program": "The DFT code and BoltzTraP2 26.3.1", "known_error": "In our tests against HSE06 with spin–orbit coupling, r²SCAN's mean masses were 8% off for the electrons of 12 semiconductors and 13% off for the holes of nine, which were mostly too light."}, "notes": ["A carrier's mass is the harmonic mean over directions.", "The distance to the next band is the least at one k-point, among the states within 0.1 eV of the edge.", "Coordinates of k are in the reciprocal axes of the conventional cell.", "The remaining notes are on the crystal's structure and ground state.", "The gap in r²SCAN+rVV10 is typically 20 to 30% too narrow, by our tests."], "structure": {"cell": {"a": 3.869, "c": 24.354}, "sites": [["In", "3a", 0, 0, 0], ["In", "3a", 0, 0, 0.1146], ["S", "3a", 0, 0, 0.2853], ["S", "3a", 0, 0, 0.4959]], "relaxed_in": "r²SCAN+rVV10", "starting_structure": "a calculated one from the Open Quantum Materials Database"}, "values": {"electron_mass_mₑ": 0.19, "electron_masses_by_direction_mₑ": {"in the ab plane": 0.21, "along c": 0.16}, "electron_density_of_states_mass_mₑ": 0.18, "effective_density_of_conduction_states_at_300_K_per_cm3": 1.9e+18, "conduction_bottom_at": "zone-boundary point k = (0, 0, 1.5)", "distance_to_the_next_conduction_band_eV": 1.72, "hole_mass_mₑ": 0.42, "hole_masses_by_direction_mₑ": {"in the ab plane": 2.1, "along c": 0.16}, "hole_density_of_states_mass_mₑ": 0.87, "effective_density_of_valence_states_at_300_K_per_cm3": 2e+19, "valence_top_at": "zone-boundary point k = (0, 0, 1.5)", "distance_to_the_next_valence_band_eV": 1.33}, "measured": ["Measured on InS (orthorhombic, Pnnm): electron mass 0.4 m_e."], "ground_state": {"method": "r²SCAN+rVV10", "program": "dft", "energy_above_hull_meV_per_atom": 14, "magnetic_order": "none"}, "notes_on_the_results": {"notes": ["The remaining notes are on the crystal's structure and ground state.", "The crystal lies 14 meV per atom above another structure of this formula, a measured one (COD 1540925) in space group Pnnm."]}, "run_times": {"this_property": ["r²SCAN+rVV10 single point with band energies, 6 runs (4 atoms, 100 k-points): from 10 s (bands at 66 k-points) to 16 s (bands at 320 k-points) on 4 vCPUs (AMD EPYC), summing to 74 s.", "BoltzTraP2, band interpolation and Boltzmann transport (4 atoms, 2 bands, 426 irreducible k-points): 26 s on 4 vCPUs (AMD EPYC).", "Together these used 6.7 vCPU-minutes."]}}